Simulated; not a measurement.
{"formula": "Zn4SeS3", "space_group": "P-43m", "property": "point defect", "of": {"defect": "S on Se's site"}, "method": {"name": "HSE06 supercell at one k-point, with the atoms relaxed from where r²SCAN left them after a search in PBEsol, and corrected for its size, with r²SCAN's changes of energy in a larger supercell of 96 atoms", "program": "VASP 6.6.1, with our DFT code for the band gap and the permittivities, and pydefect 0.10.1 for the correction", "known_error": "This sort of defect wasn't checked systematically, but donors' levels deeper than 0.1 eV were 0.3 eV from measured ones on average, and anion vacancies' 0.5 eV; those tests had no larger supercell and no relaxation in the hybrid."}, "notes": ["An electron that might trap itself beside it wasn't sought. Only the nearest neighbours are listed, so longer bonds may be left out.", "The remaining notes are on the crystal's structure and ground state.", "The gap in r²SCAN is typically 20 to 30% too narrow, by our tests."], "caution": "Some of these results are doubtful; see the notes after them.", "values": {"host_band_gap_eV": 3.06, "stable_charges": [0], "transition_levels": []}, "structure": {"cell": {"a": 5.459}, "sites": [["Zn", "4e", 0.2563, 0.2563, 0.2563], ["Se", "1a", 0, 0, 0], ["S", "3c", 0, 0.5, 0.5]], "relaxed_in": "r²SCAN", "starting_structure": "an ordered model of a disordered alloy, made by putting other elements into a structure from the Materials Project or the Crystallography Open Database and relaxing it with the learned potential PET-OMat"}, "ground_state": {"method": "r²SCAN", "program": "our DFT code", "energy_above_hull_meV_per_atom": 8, "magnetic_order": "none"}, "notes_on_the_results": {"notes": ["Charges from +2 to −2 were calculated, in a supercell of 48 atoms whose images lie 9.5 Å apart. There, at one mean-value k-point, away from Γ, VASP relaxed 16 defect structures with PBEsol, and then, with r²SCAN, the best at each charge that the defect held. A relaxation stops, often at its first step in the second functional, once it is predicted to gain under 4 meV more in the first or 8 meV in the second, and that gain is counted. One that runs out of steps may have up to 50 meV left. The size correction (after Kumagai and Oba) uses a static permittivity of 8.8.", "VASP then relaxed the perfect cell and four of the defect's structures in HSE06, on the same lattice. The perfect cell's atoms moved by up to 0.01 Å, which gained 0.00 eV, and the defect's structures were given the same moves beforehand. The valence-band top is the perfect cell's highest level, moved by r²SCAN's step from its k-point to the true top. The gap of 3.06 eV is HSE06's by our DFT code on r²SCAN's structure, plus the 0.03 eV by which relaxing widened it at the cell's k-point.", "With r²SCAN, VASP also relaxed the states that are stable or nearly so in a larger supercell, of 96 atoms whose images lie 13.4 Å apart, and corrected them likewise. That changed their energies by 0.00 eV at 0. HSE06 wasn't run in that cell, and its energies at those charges are given the same changes.", "The defect is neutral at every Fermi level, with no level found in the gap. No positive state was found to be stable in the gap (though the crossing (+2/0) lies only 0.44 eV inside the valence band). No negative state was found to be stable in the gap.", "Counting from the valence-band top, the study from r²SCAN's energies, in HSE06's gap of 3.03 eV on r²SCAN's structure, has no level in the gap.", "At a charge of 0, it has 4 Zn at 2.34 Å, where Se had 4 Zn at 2.42 Å.", "The defect's own relaxation in HSE06 gained 0.02 eV at +2, 0.00 eV at 0, 0.02 eV at −1 and 0.02 eV at −2.", "HSE06 often makes so wide a gap too narrow, by a few tenths of an eV or, in the widest, by over 2 eV, so levels may lie further from one edge or both than is given, and one just inside the true gap may be missed."]}, "run_times": {"this_property": ["Our DFT code, r²SCAN single point (8 atoms, 54 k-points): 4 s on 4 vCPUs (AMD EPYC).", "Our DFT code, HSE06 single point with band energies (8 atoms, 54 k-points, bands at 1 k-point): 17 s on 16 vCPUs (AMD EPYC).", "Our DFT code, r²SCAN single point with band energies (8 atoms, 108 k-points, bands at 4 k-points): 7 s on 4 vCPUs (AMD EPYC).", "Our DFT code, r²SCAN DFPT Γ-point phonons, permittivity and Born charges with their ground state (8 atoms, 5×5×5 k-mesh, 5×5×5 k-mesh for the density and further k-points of its own for the field's response): 19 s on 16 vCPUs (AMD EPYC).", "pydefect, finite-size charge corrections, 20 runs: 2 to 3 s each on 4 vCPUs, summing to 43 s.", "Its runs, timed or not, include those on the perfect crystal, and the semilocal search for the defect's structures."]}}